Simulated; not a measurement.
{"step": "AlH2(Me-amd)* → AlH(Me-amd)* + H*", "abbreviations": {"Me-amd": "N,N'-dimethylacetamidinate, C4H9N2"}, "face": "η₂-CuAl(001)", "about": "Part of a network of reactions for the thermal atomic layer deposition of CuAl on itself. The slab was cut from the crystal at rev-vdW-DF2's lattice (a = 12.064, b = 4.085, c = 6.914 Å), and is 11.3 Å thick, with its lowest 70% of atoms held and Al and Cu outermost. That cell is monoclinic, with β = 124.9°. In rev-vdW-DF2 it had the lowest surface energy of 43 endings of 6 low-index faces that aren't polar, each in its smallest cell, at chemical potentials midway between those of the film's equilibria with its two neighbouring solids. In rev-vdW-DF2's tests of this slab with Cl, CO and an adatom, a finer k-mesh than the energies' moved an energy of adsorption by up to 0.02 eV (1.6%), a wider cell (where the site was the same) by 0.01 eV (1.1%), and more held layers by 0.05 eV (3.6%), where the percentages are of those energies' mean size. The film is taken to be this form of the crystal, though it may grow in another, or be amorphous.", "method": "Plane-wave PAW DFT in our DFT code. rev-vdW-DF2 made the structures and vibrations, from starts that learned potentials proposed, and r²SCAN+rVV10, optB88-vdW and RPBE are single points on those structures. optB88-vdW is close kin to rev-vdW-DF2, so their agreement shows little, and RPBE has no dispersion, so it binds large fragments too weakly. A star marks what is adsorbed. Each fragment is alone in its cell on a clean face, where a film that grows is crowded and rough. Energies are electronic, with no zero-point energy unless they say so. The slab is Al60Cu55, with its lowest 80 atoms held, in a cell of 1.23 nm² by 30 Å, with a dipole correction. Its k-mesh is 2×2 shifted for structures and 3×3 shifted for energies, which are extrapolated from a Gaussian smearing of 0.2 eV. Each energy had a search for lower electronic states. rev-vdW-DF2's also tested for a magnet, and the other methods have spin only where it found one. Wavenumbers are with the slab held still, so by the reduced mass the stretch of a bond to one of its atoms is too low, by up to about half where that atom is much the lighter. Reactants and products are each at their lowest found, and apart, from runs that aren't among those timed here. Free molecules and solids were relaxed in rev-vdW-DF2 too, in cells and meshes of their own, and each method has one cutoff for them and the slab. Atoms count as bonded within 1.22 times the sum of their covalent radii plus 0.1 Å, and hollows of different stacking aren't told apart.", "search": "The learned potential PET-MAD began 18 scans and 40 guesses with the bonds half made, and refined the lowest, which it also tried at 24 other places. Another learned potential climbed from 32 copies of the lowest tops. DFT tried 2 of the lowest paths, and a lower one may exist. Moves between sites and conformers are taken to be faster than the step. One calculator jumped between all these structures, which is the likely cause of any warning on its trajectory's energy.", "known_errors": ["Against 15 barriers of small molecules on Ru, Rh, Ir and NiAl, derived from measurements (three are those of functionals that match molecular beams, one of them RPBE), the mean absolute error was 0.41 eV (46% of the mean size) in rev-vdW-DF2, 0.50 (55%) in r²SCAN+rVV10, 0.35 (39%) in optB88-vdW and 0.16 (18%) in RPBE. On average rev-vdW-DF2 put the 7 from the gas 0.56 eV (77%) too low, the 5 splittings on the surface 0.29 eV (31%) too low and the 3 recombinations 0.28 eV (22%) too high. In rev-vdW-DF2, 29 differences between them of over 0.2 eV (0.87 on average) were 58% off, and 86% had the right sign. So rev-vdW-DF2 missed our pass mark (0.2 eV and 25%, with differences under 50% off and 85% right in sign). RPBE met it. Trends between faces are barely tested. No measured case had a halogen, a precursor or a large ligand, or was on Mo or a silicide.", "In all 26 whole reactions that were checked against tabulated enthalpies (of metal halides, carbonyls and RuO₄), all four methods put the way from the gaseous precursor to the film too far uphill, by a mean 1.6 to 1.9 eV a molecule (47% to 57% of the mean size). Their spread doesn't show this error, and how it's shared among the steps is unknown.", "A random 162 steps were searched again on PET-MAD alone, about three times as hard and from another seed. In rev-vdW-DF2 its top was over 0.1 eV lower (about 14% of a typical barrier) in 24, and that much higher in 11. Only 10 of the lower ones were converged saddles that lead to the products, and those were at most 0.5 eV lower.", "As a test of the program alone, VASP made r²SCAN+rVV10 single points on the same structures for 1099 steps of smaller fragments without spin. Its barriers differed from our DFT code's by a mean 0.004 eV (0.6% of their mean size), and by at most 0.03."], "outcome": "The top is a saddle that was converged on DFT's forces, with a negative curvature along its mode. DFT relaxations from its two sides gave the structures before and after it. Those could stop at 0.05 eV/Å, so either may be a shelf and no true minimum.", "top_above_the_reactants_eV": {"rev-vdW-DF2": 0.58, "r²SCAN+rVV10": 0.57, "optB88-vdW": 0.65, "RPBE": 0.55, "range": "0.10 eV, 17% of their mean size (0.08 eV without RPBE)"}, "top_above_the_free_molecule_eV": {"rev-vdW-DF2": -1.78, "r²SCAN+rVV10": -1.99, "optB88-vdW": -1.85, "RPBE": -0.22, "range": "1.77 eV, 121% of their mean size (0.21 eV without RPBE)", "signs": "agree"}, "reaction_energy_eV": {"rev-vdW-DF2": -0.2, "r²SCAN+rVV10": -0.11, "optB88-vdW": -0.25, "RPBE": -0.27, "range": "0.16 eV, 77% of their mean size (0.14 eV without RPBE)", "signs": "agree"}, "rates": {"about": "By transition-state theory, at kT/h over the highest in free energy of the top and the two sides, with no tunnelling, diffusion or count of equivalent paths. Where two fragments meet, a constant is per site, and is to be multiplied by both coverages. The adsorbate's atoms vibrate harmonically on a rigid slab, with imaginary modes and those under 50 cm⁻¹ raised to that, which understates the entropy of what is loosely bound.", "°C": [200, 300, 400], "forward": {"rev-vdW-DF2_zero_point_change_to_the_top_eV": -0.07, "rev-vdW-DF2_prefactor_over_the_top_at_300_°C_per_s": "9.1e+12", "log10_rate_constant_per_s": {"rev-vdW-DF2": [7.5, 8.5, 9.2], "r²SCAN+rVV10": [7.7, 8.6, 9.3], "optB88-vdW": [6.8, 7.9, 8.7], "RPBE": [7.9, 8.8, 9.5], "range": [1.1, 0.9, 0.8], "range_without_RPBE": [0.9, 0.7, 0.6]}}, "backward": {"rev-vdW-DF2_zero_point_change_to_the_top_eV": -0.04, "rev-vdW-DF2_prefactor_over_the_top_at_300_°C_per_s": "6.6e+12", "log10_rate_constant_per_s": {"rev-vdW-DF2": [4.9, 6.3, 7.3], "r²SCAN+rVV10": [6.0, 7.2, 8.0], "optB88-vdW": [3.6, 5.3, 6.4], "RPBE": [4.5, 6.0, 7.1], "range": [2.4, 1.9, 1.6], "range_without_RPBE": [2.4, 1.9, 1.6]}}, "from_the_gas": {"about": "Of an ideal gas that is trapped at every collision, and then either leaves or takes this step, on 15 sites a nm².", "collisions_per_site_and_s_at_10_Pa": [7600.0, 6900.0, 6300.0], "log10_chance_per_collision": {"rev-vdW-DF2": [0.0, 0.0, 0.0], "r²SCAN+rVV10": [0.0, 0.0, 0.0], "optB88-vdW": [0.0, 0.0, 0.0], "RPBE": [-5.6, -6.0, -6.2], "range": [5.6, 6.0, 6.2], "range_without_RPBE": [0.0, 0.0, 0.0]}}}, "in_rev-vdW-DF2": {"apart": {"AlH2(Me-amd)*": "Al to 2 Al and 1 Cu; N to 1 Al (×2); C to 1 Al; H to 1 Cu", "AlH(Me-amd)*": "Al to 2 Al and 1 Cu; N to 1 Al (×2); C to 1 Al", "H*": "H to 1 Al"}, "along_the_path": {"before": {"eV_against_the_top_on_the_structures_mesh": -0.6, "parting_Al1–H18_Å": 1.68, "bonded": "Al to 2 Al and 1 Cu; N to 1 Al (×2); C to 1 Al; H to 1 Cu"}, "top": {"eV_against_the_top_on_the_structures_mesh": 0.0, "parting_Al1–H18_Å": 2.84, "bonded": "Al to 2 Al and 1 Cu; N to 1 Al (×2); C to 1 Al; H to 1 Al and 1 Cu"}, "after": {"eV_against_the_top_on_the_structures_mesh": 0.0, "parting_Al1–H18_Å": 2.94, "bonded": "Al to 2 Al and 1 Cu; N to 1 Al (×2); C to 1 Al; H to 1 Al and 2 Cu"}}, "at_the_top": {"bonds_to_the_slab_Å": {"Al1–Cu(s)": [2.41], "Al1–Al(s)": [2.88, 2.91], "N6–Al(s)": [1.99], "C7–Al(s)": [2.07], "N12–Al(s)": [2.0], "H18–Cu(s)": [1.62], "H18–Al(s)": [1.9]}, "own_bonds_Å": {"Al1–N6": 1.95, "C2–N6": 1.48, "Al1–C7": 2.5, "N6–C7": 1.56, "C7–C8": 1.52, "Al1–N12": 1.95, "C7–N12": 1.56, "N12–C13": 1.48, "Al1–H17": 1.6}, "bader_charge_e": -1.44, "bader_charges_e": {"Al1": 2.14, "C2": 0.31, "N6": -1.49, "C7": -0.09, "C8": 0.02, "N12": -1.49, "C13": 0.31}, "work_function_eV": {"clean": 4.09, "with_it": 3.73}, "d_band_centre_of_the_bonded_atoms_when_clean_eV": -3.45, "largest_move_of_a_slab_atom_Å": 0.44, "wavenumbers_cm-1": "298i 93 115 118 151 193 212 245 247 250 286 288 338 362 379 392 463 505 519 545 553 639 646 666 747 1002 1020 1048 1059 1074 1103 1106 1137 1166 1315 1351 1396 1401 1421 1422 1441 1443 1459 1460 1835 2891 2897 2916 2966 2968 2988 2992 2996 3009", "structure_Å": "Al1 0.00 0.00 2.20; C2 2.92 0.44 2.88; H3 2.66 0.67 3.93; H4 3.82 1.01 2.60; H5 3.18 -0.63 2.83; N6 1.80 0.69 1.95; C7 1.24 2.14 1.89; C8 1.73 2.97 3.07; H9 2.82 3.10 3.02; H10 1.30 3.98 3.02; H11 1.48 2.54 4.06; N12 -0.29 1.91 1.95; C13 -1.06 2.74 2.91; H14 -2.12 2.44 2.85; H15 -1.01 3.81 2.65; H16 -0.73 2.61 3.95; H17 -0.41 -0.68 3.58; H18 -1.49 -1.75 0.53; Cu(s) -0.42 -0.69 -0.07; Al(s) -1.26 1.72 0.21; Al(s) 2.07 -0.25 0.21; Al(s) 1.81 3.10 0.14; Al(s) -2.86 -0.70 -0.24"}}, "notes": ["No barrier was sought between the gas and its adsorbed state."], "run_times": ["a search for a fragment's poses with the learned potential PET-MAD (133 atoms): 1,237 s on 16 vCPUs (Intel Xeon).", "a search for a step's saddles with the learned potential PET-MAD (133 atoms): 915 s on 16 vCPUs (Intel Xeon).", "rev-vdW-DF2 search for a saddle and its ends in our DFT code, with the learned potential PET-MAD choosing the steps, 2 runs (133 atoms): 462 to 820 s each on 16 vCPUs (AMD EPYC, Intel Xeon).", "rev-vdW-DF2 relaxation of a slab in our DFT code (115 atoms): 109 s on 16 vCPUs (Intel Xeon).", "rev-vdW-DF2 single point on a slab in our DFT code, with a search for lower electronic states, 3 runs (115 to 133 atoms): 36 to 610 s each on 16 vCPUs (AMD EPYC, Intel Xeon).", "r²SCAN+rVV10 single point on a slab in our DFT code, with a search for lower electronic states, 2 runs (115 to 133 atoms): 228 to 396 s each on 16 vCPUs (AMD EPYC, Intel Xeon).", "optB88-vdW single point on a slab in our DFT code, with a search for lower electronic states, 2 runs (115 to 133 atoms): 85 to 135 s each on 16 vCPUs (AMD EPYC, Intel Xeon).", "RPBE single point on a slab in our DFT code, with a search for lower electronic states, 2 runs (115 to 133 atoms): 85 to 114 s each on 16 vCPUs (AMD EPYC, Intel Xeon).", "searches for saddles and their ends with a learned potential, and not DFT (133 atoms): 14 s on one shared H100.", "rev-vdW-DF2 force constants of an adsorbate by finite differences in our DFT code, 3 runs (133 atoms): 999 to 1,574 s each on 16 vCPUs (AMD EPYC, Intel Xeon)."]}